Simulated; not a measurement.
{"formula": "Ge2OF2", "space_group": "C2/m", "property": "large polarons", "method": {"name": "r²SCAN+rVV10, by Fröhlich's model and Feynman's solution of it, from the band masses, the Born charges and the vibrations at Γ, with the response to a field in r²SCAN", "program": "dft", "known_error": "In our tests on six simple semiconductors and halides, the electrons' coupling lay within 20% of the value that follows from measurements in five (listed by Devreese, arXiv:cond-mat/0004497) and was half of it in CuCl (whose measured phonon we took from memory), and holes, edges of d or f bands and compounds of Pb, Bi or Po weren't tested."}, "notes": ["Masses are in electron masses, at the polar phonons' energy from each band edge, and α is the Fröhlich coupling. The model leaves out short-range forces, which can trap a carrier whatever its α.", "Here k is in the reciprocal vectors of the cell that is given.", "The remaining notes are on the crystal's structure and ground state.", "The gap in r²SCAN+rVV10 is typically 20 to 30% too narrow, by our tests."], "caution": "Some of these results are doubtful; see the notes after them.", "structure": {"cell": {"a": 8.697, "b": 7.783, "c": 4.743, "beta": 100.43}, "sites": [["Ge", "4g", 0, 0.1899, 0], ["Ge", "4i", 0.2772, 0, 0.5178], ["O", "4i", 0.1092, 0, 0.2015], ["F", "8j", 0.1729, 0.1713, 0.7011]], "relaxed_in": "r²SCAN+rVV10", "starting_structure": "a calculated one from the Alexandria database"}, "values": {"electron_frohlich_coupling": null, "electron_polaron_binding_meV": null, "electron_polaron_mass_m_e": null, "hole_frohlich_coupling": null, "hole_polaron_binding_meV": null, "hole_polaron_mass_m_e": null, "mean_longitudinal_polar_phonon_meV": null}, "ground_state": {"method": "r²SCAN+rVV10", "program": "dft", "energy_above_hull_meV_per_atom": 71, "magnetic_order": "none"}, "notes_on_the_results": {"notes": ["A vibration at Γ is imaginary, at 20i cm⁻¹, so the crystal would distort. That vibration's kinetic energy is 89% Ge and 11% F.", "ε∞ is 3.68. What follows is for the undistorted crystal, and leaves out any vibration that stays imaginary with the long wave's own field. By the others, 1/ε∞ − 1/ε₀, as a mean over directions, is 0.218. The longitudinal polar modes that screen most lie between 13 and 81 meV. One mean stands for them only roughly. Of all this, only ε∞ counts as a value.", "Electrons, at a point near k = (0, 0.71, 0.48): the conductivity mass is 1.3, and α uses ⟨√m⟩² = 1.4. Summed over the polar modes, α is 5.16, and with a mean phonon of 38 meV the length √(ħ/2mω) is 8.3 Å. The polaron is bound by 214 meV, and its mass is 9.5. With the band's anisotropy, the coupling is taken to add to the polaron's mass as α = 6.09 would in a round band. By direction and band, the masses run from about 0.87 to 4.0 or more, so one mass stands for them only roughly. The polaron's mass is unsure, since at so strong a coupling it rises steeply with any error in α, and the carrier may trap itself. Another valley at a point near k = (0, 0.33, 0), 0.08 eV further from the gap, is left out. None of these numbers for the electrons counts as a value, since the crystal would distort.", "Holes, at a point near k = (0.21, 0, −0.23): the conductivity mass is 0.96, and α uses ⟨√m⟩² = 1.2. Summed over the polar modes, α is 4.71, and with a mean phonon of 38 meV the length √(ħ/2mω) is 9.2 Å. The polaron is bound by 192 meV, and its mass is 7.7. With the band's anisotropy, the coupling is taken to add to the polaron's mass as α = 6.23 would in a round band. By direction and band, the masses run from about 0.46 to 5.0 or more, so one mass stands for them only roughly. The polaron's mass is unsure, since at so strong a coupling it rises steeply with any error in α, and the carrier may trap itself. None of these numbers for the holes counts as a value, since the crystal would distort."]}, "run_times": {"this_property": ["r²SCAN+rVV10 finite-difference Γ-point phonons with their ground state (10 atoms, 60 k-points): 33 s on 16 vCPUs (AMD EPYC).", "r²SCAN DFPT permittivity and Born charges with their ground state (10 atoms, 60 k-points, further k-points of its own for the field's response): 10 s on 16 vCPUs (AMD EPYC).", "r²SCAN+rVV10 single point with band energies, 2 runs (10 atoms, 60 k-points): 9 s (bands at 197 k-points) and 19 s (bands at 393 k-points) on 16 vCPUs.", "r²SCAN+rVV10 single point with band energies, 7 runs (10 atoms, 60 k-points): from 6 s (bands at 1 k-point) to 8 s (bands at 15 k-points) on 4 vCPUs (AMD EPYC), summing to 52 s.", "Together these used 22 vCPU-minutes."]}}